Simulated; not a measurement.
{"formula": "Rb2TiBr6", "space_group": "Fm-3m", "property": "lattice thermal conductivity", "of": {"temperature_K": 300}, "method": {"name": "the phonons' Boltzmann equation with three-phonon, four-phonon and isotope scattering, and wave-like tunnelling between branches, on forces from r²SCAN+rVV10", "program": "The DFT code, phono3py 4.13 and FourPhonon 1.3, with our own scripts for the force constants", "known_error": "In our tests near 300 K, some in PBEsol, crystals that were too anharmonic for this method or had imaginary modes came out at 0.3 to 4 times the measured value."}, "notes": ["The crystal is taken as perfectly ordered, and any mixing of its elements on one kind of site, as in a solid solution, would usually lower the conductivity, and greatly if their masses differ widely.", "Wavevectors q are in the reciprocal axes of the conventional cell.", "The remaining notes are on the crystal's structure and ground state.", "The gap of a halide in r²SCAN+rVV10 is typically 25 to 35% too narrow, by our tests."], "caution": "Some of these results are doubtful; see the notes after them.", "values": {"conductivity_W_per_m_K": null}, "structure": {"cell": {"a": 10.394}, "sites": [["Rb", "8c", 0.25, 0.25, 0.25], ["Ti", "4a", 0, 0, 0], ["Br", "24e", 0.2416, 0, 0]], "relaxed_in": "r²SCAN+rVV10", "starting_structure": "a calculated one from the Materials Cloud three-dimensional crystals database, as copied in the data set Massive Atomic Diversity"}, "ground_state": {"method": "r²SCAN+rVV10", "program": "dft", "energy_above_hull_meV_per_atom": 0, "magnetic_order": "none"}, "notes_on_the_results": {"notes": ["The conductivity isn't settled, since at 300 K the calculated widths of its phonons are on average 10.4% of their frequencies, and we trust this perturbation theory only up to 8%. Without four-phonon scattering, whose calculated rates are unsure once they are so high, the mean width would be 6.8%. The fitted force constants give no imaginary phonon.", "The solution itself came to 0.43 W/(m K), as a mean over directions. That and the figures below may be far off, and count as no values. In our tests, crystals that were too anharmonic mostly came out at 0.4 to 0.9 times their measured conductivities, but CuI at 4 times. The force constants were fitted to the forces in 56 randomly displaced supercells, with Born charges found by perturbation theory with r²SCAN.", "The heat capacity is 1.29 MJ/(m³ K). In displacements as large as classical thermal motion's, the cubic forces are 22% of the harmonic ones. The strongest bonds set that figure, which says little of a loosely held atom. Over all the modes, most of which carry little heat, the phonons' widths are on average 10.4% of their frequencies, and would be 6.8% without four-phonon scattering. Four-phonon collisions make 30% of the scattering of those that carry the heat.", "Half of the heat is carried by phonons below 34 cm⁻¹, and nine tenths below 275, in a spectrum that reaches 305 and whose widest gap runs from 202 to 241. Half is carried by free paths of over 3.0 nm, in modes that hold 2.9% of the heat capacity. Half is carried by phonons that are faster than 1.5 km/s, and half by those that live longer than 2.1 ps. These medians follow whichever modes still carry the heat, so more scattering can raise them.", "By frequency, in steps of 50 cm⁻¹ from zero, the shares of the heat are 69, 5, 4, 2, 3 and 16%, with 1% above 300. By branch, counted from the lowest at each wavevector, the first 6 carry 18, 19, 16, 5, 3 and 11%, and the other 21 together 30%.", "These are the 8 modes with the largest shares of the heat on this mesh of 1,331 wavevectors, each with its number of equivalent wavevectors, its frequency, speed and lifetime, and their joint share: branch 3 at q = (1/11, 1/11, 1/11), ×8, 14 cm⁻¹, 2.8 km/s, 11 ps, 4.5%; branch 3 at q = (2/11, 0, 0), ×6, 14 cm⁻¹, 2.4 km/s, 15 ps, 3.2%; branch 1 at q = (1/11, 1/11, 1/11), ×8, 7 cm⁻¹, 1.3 km/s, 28 ps, 2.5%; branch 2 at q = (1/11, 1/11, 1/11), ×8, 7 cm⁻¹, 1.3 km/s, 28 ps, 2.5%; branch 1 at q = (3/11, 1/11, 1/11), ×24, 14 cm⁻¹, 1.6 km/s, 7.4 ps, 2.1%; branch 3 at q = (3/11, 1/11, 1/11), ×24, 25 cm⁻¹, 2.5 km/s, 2.2 ps, 1.6%; branch 2 at q = (3/11, 1/11, 1/11), ×24, 15 cm⁻¹, 1.5 km/s, 6.1 ps, 1.5%; branch 1 at q = (2/11, 0, 0), ×6, 10 cm⁻¹, 1.7 km/s, 14 ps, 1.5%. The modes nearest Γ also stand for the longer waves that the mesh misses, so their shares, and those of the lowest frequencies, depend on the mesh. The four-phonon rates are sampled at random, so the lifetime and share of a mode that is scattered mostly that way can be far off.", "It would be 50% higher without four-phonon scattering, 1% higher with one isotope of each element, and 1% lower by relaxation times, which treat every collision as resisting the flow. Tunnelling between modes gives 27% of it, or 0.12 W/(m K), which is left out of the shares of the heat above. Our own correction for the longest sound waves, which phono3py's mesh samples poorly, gives 6% of the conductivity. In grains of 100 nm, whose walls scatter every phonon, it is 0.41 W/(m K), or 95% as much. Of the heat in those grains, tunnelling aside, half is carried below 36 cm⁻¹ and nine tenths below 276, and the lowest three branches carry 49%. Tunnelling isn't calculated again for the mean values without four-phonon scattering, with one isotope of each element and in grains, but is held at 0.12 W/(m K).", "By the fitted force constants, the lowest optical mode at Γ is 24 cm⁻¹, with 100% of its kinetic energy on Br; and the lowest mode of the waves that double the cell, at X, is 26 cm⁻¹, moving the atoms mostly across the wavevector, with 100% of its kinetic energy on Br. Under 40 cm⁻¹ the fit can be off by tens of cm⁻¹, and can hide a weak instability.", "At 300 K its phonons are strongly damped. Heat then also shifts their frequencies, which is left out, and can change the value by a third or more.", "A separate calculation of its harmonic spectrum, by frozen waves, found no imaginary mode at its own wavevectors."]}, "run_times": {"this_property": ["Drawing of randomly displaced supercells: 1 s on 4 vCPUs (AMD EPYC).", "r²SCAN+rVV10 single point, 60 runs: from 6 s (27 atoms, 9 k-points) to 18 s (45 atoms, 2×2×2 k-mesh) on 16 vCPUs, summing to 12 min.", "r²SCAN DFPT permittivity and Born charges with their ground state (9 atoms, 4×4×4 k-mesh, further k-points of its own for the field's response): 21 s on 4 vCPUs (AMD EPYC).", "phono3py and FourPhonon, phonon Boltzmann transport with three-phonon scattering and randomly sampled four-phonon processes, after a fit of force constants to given forces (9 atoms, 1,331 three-phonon q-points): 66 s on 16 vCPUs (Intel Xeon).", "Together these used 3.5 vCPU-hours."]}}